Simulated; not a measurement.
{"formula": "Fe5RhAl6", "space_group": "Cmmm", "property": "magnetic ground state among collinear orders", "method": {"name": "r²SCAN", "program": "dft", "known_error": "On metals of V to Ni other than oxides and halides in our tests, it told rightly whether a magnet has a net moment or is an antiferromagnet in 82 of 96, made strong magnets' net moments 14% too large on average, and gave moments to 13 of 22 that have no magnetic order. Its competing phases and elements may have used any of our builds. Put on one zero, their energies agreed within 0.13 meV per atom in nine of ten, but about one magnetic run in fifty ended in another state."}, "notes": ["The moments are spins alone, and a site's is that within a sphere whose radius is about 0.4 of its atom's shortest bond.", "A label such as Fe1 counts that element's sites, in the structure's order.", "r²SCAN puts the magnetic metals Cr, Fe and Co too low in energy beside many of their compounds, so one that has been made can seem unstable, most of all where that element is among its competing phases.", "Plain r²SCAN's moments in the antiferromagnetic metals that we tested were about right where the measured ones are large, but 1 to 2 μB too high where those are about 2 μB or less. Plain r²SCAN also gives moments, small or large, to many metals that have no magnetic order."], "caution": "Some of these results are doubtful; see the notes after them.", "structure": {"cell": {"a": 3.93, "b": 11.793, "c": 6.568}, "sites": [["Fe", "2a", 0, 0, 0], ["Fe", "4i", 0, 0.3349, 0], ["Fe", "4j", 0, 0.3315, 0.5], ["Rh", "2d", 0, 0, 0.5], ["Al", "4l", 0, 0.5, 0.2516], ["Al", "8n", 0, 0.1683, 0.249]], "relaxed_in": "r²SCAN", "starting_structure": "a calculated one from the Alexandria database"}, "values": {"magnetic_order": "antiferromagnetic", "kind_of_order_is_decided_in_this_method": true, "net_moment_μB_per_formula_unit": 0.0, "site_moments_μB": {"Fe1": [2.29, -2.29], "Fe2": [2.08, -2.08], "Fe3": [2.09, -2.09], "Rh": [0.19, -0.19]}, "list_of_orders": [{"order": "the ground state's order (spins opposed in all of the Fe3–Fe3 pairs at 2.75 Å, all of the Fe1–Fe2 pairs at 2.77 Å and none of the Fe2–Fe3 pairs at 3.28 Å)", "energy_meV_per_magnetic_atom": -87}, {"order": "spins opposed in all of the Fe3–Fe3 pairs at 2.75 Å, half of the Fe1–Fe2 pairs at 2.77 Å and none of the Fe2–Fe3 pairs at 3.28 Å", "energy_meV_per_magnetic_atom": -48}, {"order": "spins opposed in none of the Fe3–Fe3 pairs at 2.75 Å, all of the Fe1–Fe2 pairs at 2.77 Å and none of the Fe2–Fe3 pairs at 3.28 Å", "energy_meV_per_magnetic_atom": -27}, {"order": "parallel spins", "energy_meV_per_magnetic_atom": 0}]}, "ground_state": {"method": "r²SCAN", "program": "dft", "energy_above_hull_meV_per_atom": 35}, "notes_on_the_results": {"notes": ["By their coarse meshes of k-points, the list's energies can be several meV off.", "Spins are opposed in all of the Fe3–Fe3 pairs at 2.75 Å and in all of the Fe1–Fe2 pairs at 2.77 Å. The spins form alternating (010) layers, 2.0 Å apart.", "This is the lowest state found from 49 collinear starts. The list's distances and energies, per Fe, are from rougher runs with fewer k-points, on one structure close to the final one. With the two compared states relaxed and with the full k-points, this state lies 53 meV per Fe below the state that parallel spins led to. Some spins of a parallel start turned over by themselves, so there is no relaxed parallel state to compare with. The list leaves out further states, from −13.8 up."]}}